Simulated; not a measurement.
{"formula": "Li3ScRh2O6", "space_group": "C2/m", "property": "elastic stiffness", "method": {"name": "r²SCAN, from the stresses under strains of about 1% with the atoms relaxed, at 0 K", "program": "dft", "known_error": "In our tests of r²SCAN on semiconductors and insulators without moments, the bulk modulus was typically 6% from the measured one (167 crystals), and the shear modulus 4%, mostly too high (57)."}, "notes": ["The constants are the independent ones, in Voigt's notation, with x along a and y in the plane of a and b.", "The first three moduli are a polycrystal's, as Hill's means of Reuss's and Voigt's bounds, and they give the sound speeds and the Debye temperature. The hydrostatic bulk modulus is a single crystal's, in the limit of zero pressure. The minimum conductivity is Cahill's estimate of what vibrations alone would carry in the same solid fully disordered, at high temperature, and isn't the crystal's.", "An elastically stable crystal can still have unstable vibrations.", "The remaining notes are on the crystal's structure and ground state.", "In our tests on compounds of Rh, Ir, Pd, Pt or Au with oxygen or a halogen, the gap in r²SCAN was typically 30 to 50% narrower than HSE06's, which may itself be too wide."], "structure": {"cell": {"a": 12.917, "b": 3.064, "c": 5.945, "beta": 103.91}, "sites": [["Li", "2a", 0, 0, 0], ["Li", "4i", 0.3295, 0, 0.6707], ["Sc", "2c", 0, 0, 0.5], ["Rh", "4i", 0.3349, 0, 0.1711], ["O", "4i", 0.1686, 0, 0.5969], ["O", "4i", 0.1717, 0, 0.0643], ["O", "4i", 0.498, 0, 0.7414]], "relaxed_in": "r²SCAN", "starting_structure": "a calculated one from the Alexandria database"}, "values": {"bulk_modulus_GPa": 125, "shear_modulus_GPa": 60.7, "young_modulus_GPa": 157, "poisson_ratio": 0.29, "elastically_stable": true, "elastic_constants_GPa": {"C11": 196, "C12": 88.8, "C13": 90.1, "C22": 302, "C23": 54.6, "C33": 190, "C44": 38.8, "C55": 67.4, "C66": 68.0, "C15": 5.1, "C25": 13.2, "C35": 17.5, "C46": 12.6}, "density_g_per_cm3": 5.35, "hydrostatic_bulk_modulus_GPa": 122, "bulk_modulus_bounds_GPa": [122, 128], "shear_modulus_bounds_GPa": [56.2, 65.1], "universal_anisotropy_index": 0.84, "bulk_over_shear_modulus": 2.07, "young_moduli_along_x_y_z_GPa": [139, 259, 144], "linear_compressibilities_along_x_y_z_per_TPa": [2.6, 1.96, 3.61], "longitudinal_sound_speed_km_per_s": 6.21, "transverse_sound_speed_km_per_s": 3.37, "mean_sound_speed_km_per_s": 3.76, "debye_temperature_K": 528, "minimum_lattice_thermal_conductivity_W_per_m_K": 1.6}, "ground_state": {"method": "r²SCAN", "program": "dft", "energy_above_hull_meV_per_atom": 1, "magnetic_order": "none"}, "run_times": {"this_property": ["r²SCAN relaxation in a fixed cell for the elastic constants, 9 runs (12 atoms, 160 k-points): from 7 s (5 steps) to 33 s (6 steps) on 16 vCPUs (Intel Xeon), summing to 2.5 min."]}}